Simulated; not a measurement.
{"formula": "BaCaZnF6", "space_group": "Imma", "property": "band gap under pressure", "method": {"name": "r²SCAN, from cells of slightly less and more volume with the shape and atoms relaxed, at 0 K", "program": "dft", "known_error": "In our tests of r²SCAN on nine mostly stiff crystals without moments, the gap's dE/d ln V was on average 1.0 eV from the measured one and its dE/dP 7 meV per GPa, though a soft crystal's error per GPa can be many times that."}, "notes": ["The remaining notes are on the crystal's structure and ground state.", "The gap of a halide in r²SCAN is typically 25 to 35% too narrow, by our tests."], "structure": {"cell": {"a": 7.146, "b": 7.309, "c": 10.106}, "sites": [["Ba", "4e", 0, 0.25, 0.5859], ["Ca", "4a", 0, 0, 0], ["Zn", "4c", 0.25, 0.25, 0.25], ["F", "4e", 0, 0.25, 0.1511], ["F", "4e", 0, 0.25, 0.8663], ["F", "16j", 0.201, 0.0568, 0.3845]], "relaxed_in": "r²SCAN", "starting_structure": "a calculated one from the Alexandria database"}, "values": {"gap_slope_with_pressure_meV_per_GPa": 32.4, "gap_slope_with_log_volume_eV": -2.37, "least_direct_gap_slope_with_log_volume_eV": -2.59, "hydrostatic_bulk_modulus_GPa": 73.0}, "ground_state": {"method": "r²SCAN", "program": "dft", "energy_above_hull_meV_per_atom": 61, "band_gap_eV": 5.53, "magnetic_order": "none"}, "notes_on_the_results": {"notes": ["With 2% less and more volume (steps of 0.02 in ln V), and the shape and atoms relaxed, the pressure changes by +1.54 and −1.38 GPa, which is a bulk modulus of 73.0 GPa. Each 1% of volume changes a by 0.48%, b by 0.19% and c by 0.32%.", "The r²SCAN gap changes by +48 meV when squeezed and by −47 meV when stretched, so dE/d ln V is −2.37 eV and dE/dP is 32.4 meV per GPa.", "The least direct gap changes by +52 meV when squeezed and by −52 meV when stretched, so its dE/d ln V is −2.59 eV and its dE/dP is 35.5 meV per GPa."]}, "run_times": {"this_property": ["r²SCAN relaxation in a fixed cell, 6 runs (18 atoms, 144 k-points): from 9 s (1 step) to 16 s (4 steps) on 16 vCPUs (AMD EPYC), summing to 78 s.", "r²SCAN single point with band energies, 3 runs (18 atoms, bands at 37 k-points): from 20 s to 21 s (both of those: 48 k-points) on 4 vCPUs (AMD EPYC), summing to 61 s.", "Together these used 25 vCPU-minutes."]}}